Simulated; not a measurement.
{"formula": "CaAl2", "space_group": "Fd-3m", "property": "the elastic constants, and the bulk, shear and Young's moduli", "method": {"name": "small strains, starting from the crystal as relaxed in rVV10", "program": "VASP 6.6.1", "run_in": "rVV10", "as_run": ["VASP strained the relaxed crystal, in rVV10."], "in_general": "The cell is strained slightly along each independent direction, its atoms are relaxed, and the elastic constants are read from the stresses, in the ground state's own method and magnetic order. The moduli are Hill's means for a dense polycrystal at 0 K. They say how a perfect crystal gives at first, and nothing of when it yields or breaks. Our DFT code, VASP or ABINIT gives the forces and stresses, and our own scripts fit the constants to them. Outside our DFT code they also relax the atoms, and they correct VASP's stress for its cutoff."}, "notes": ["VASP strained the relaxed crystal, in rVV10."], "values": {"bulk_modulus_in_GPa": 58, "shear_modulus_in_GPa": 42, "Young's_modulus_in_GPa": 101}, "structure": {"origin_choice": 2, "cell": {"a": 7.974}, "sites": [["Ca", "8a", 0.125, 0.125, 0.125], ["Al", "16d", 0.5, 0.5, 0.5]], "relaxed_in": "rVV10", "starting_structure": "a measured one from the Crystallography Open Database"}, "notes_on_the_results": {"notes": ["Elastic constants in GPa (atoms relaxed under strains of about 2%): C₁₁ = 115, C₁₂ = 29.9, C₄₄ = 41.4.", "A polycrystal, by Hill's mean: bulk modulus 58.2 GPa, shear modulus 41.8 GPa, Young's modulus 101 GPa, Poisson's ratio 0.21."]}, "run_times": {"this_calculation": ["The learned potential PET-OMat, finite-difference Hessian to precondition DFT's relaxation, 2 runs (6 atoms): 9 s each on 4 vCPUs (AMD EPYC).", "VASP, rVV10 relaxation in a fixed cell for the elastic constants, 2 runs (6 atoms, 12×12×12 k-mesh, 2 steps): 2.9 to 3.4 min each on 16 vCPUs.", "Together these used 1.7 vCPU-hours."]}}